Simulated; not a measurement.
{"formula": "NiPtF6", "space_group": "P-31c", "property": "magnetic ground state among collinear orders", "method": {"name": "r²SCAN+U (U = 2.4 eV on Ni)", "program": "dft", "known_error": "On oxides and halides with a U in our tests, it told rightly whether a magnet has a net moment or is an antiferromagnet in 158 of 184, missed measured ordered moments by 0.3 μB on average, and gave an order to 10 of 11 that really have none. Its competing phases and elements may have used one too. Put on one zero, their energies agreed within 0.13 meV per atom in nine of ten, but about one magnetic run in fifty ended in another state."}, "notes": ["The moments are spins alone, and a site's is that within a sphere whose radius is about 0.4 of its atom's shortest bond.", "The values with spin–orbit coupling rest on a further run, with no atom moved and the spins started along c. All the others leave it out.", "In our tests on five chlorides and bromides, the gap in r²SCAN with a U was up to 1.5 eV too narrow. We have tested no fluoride, whose gap may be several eV too narrow.", "With spin–orbit coupling a gap in r²SCAN+U is usually too narrow, so it needn't be nearer the real one than the gap without."], "caution": "Some of these results are doubtful; see the notes after them.", "values": {"magnetic_order": "ferromagnetic", "kind_of_order_is_decided_in_this_method": true, "net_moment_μB_per_formula_unit": 2.0, "magnetisation_T": 0.25, "site_moments_μB": {"Ni": 1.74}, "with_spin_orbit": {"sizes_of_spin_moments_μB": {"Ni": 1.74}, "net_spin_moment_μB_per_formula_unit": 1.99}, "without_it_on_the_same_k_points": {"sizes_of_spin_moments_μB": {"Ni": 1.74}, "net_spin_moment_μB_per_formula_unit": 2.0}, "list_of_orders": [{"order": "parallel spins", "energy_meV_per_magnetic_atom": 0}, {"order": "spins opposed in 2/3 of the Ni–Ni pairs at 4.86 Å and 2/3 at 5.38 Å", "energy_meV_per_magnetic_atom": 1.0}, {"order": "spins opposed in none of the Ni–Ni pairs at 4.86 Å and half at 5.38 Å", "energy_meV_per_magnetic_atom": 1.2}, {"order": "spins opposed in 2/3 of the Ni–Ni pairs at 4.86 Å and half at 5.38 Å", "energy_meV_per_magnetic_atom": 1.5}]}, "measured": ["Measured on NiPtF6 (LiSbF6 type, R-3): saturation moment per atom 0.136 μB (4.2 K, magnetization vs 1/H).", "Measured on NiPtF6 (phase not stated): saturation moment per atom 0.138 μB (4.2 K)."], "structure": {"cell": {"a": 4.856, "c": 9.187}, "sites": [["Ni", "2c", "1/3", "2/3", 0.25], ["Pt", "2b", 0, 0, 0], ["F", "12i", 0.0021, 0.3278, 0.1231]], "relaxed_in": "r²SCAN+U (U = 2.4 eV on Ni)", "starting_structure": "a calculated one from the Alexandria database"}, "ground_state": {"method": "r²SCAN+U", "program": "dft", "energy_above_hull_meV_per_atom": 9}, "notes_on_the_results": {"notes": ["By their coarse meshes of k-points, the list's energies can be several meV off.", "The crystal lies 9 meV per atom above another structure of this formula, a measured one (COD 1536617) in space group R-3.", "This is the lowest state found from seven collinear starts. The list's distances and energies, per Ni, are from rougher runs with fewer k-points, on the structure relaxed from parallel spins. With the full k-points, and relaxed only where that promised a gain, the best other state lies 1.0 meV per Ni higher. The list leaves out further states, from +2.1 up."]}}